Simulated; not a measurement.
{"material": "amorphous SiO₂/largely crystalline HfO₂ with an oxide layer of Eu, at 3.6×10¹⁴ cations/cm²", "family": "thinner and thicker dipole layers between amorphous silica and largely crystalline hafnia", "design": {"dopant": "Eu", "codopant": null, "share": 50, "cations": 4}, "added_cations_1e14_per_cm2": {"Eu": 3.63}, "method": "Learned potentials made this structure. NEP89 quenched the two films, and PET-MAD relaxed them, and then, with every mass set to 25 u, melted the middle of the stack at 5000 K, held it at 3200 K for 4.5 ps, cooled it to 1400 K in 9 ps and then to 100 K, and relaxed it. r²SCAN in VASP at 420 eV (PAW, Γ point, dipole correction) then relaxed it for up to 12 steps, towards 0.12 eV/Å. Atoms tagged 0 stayed where the potentials put them, and those tagged 2 moved as one body. A threshold shift is the vacuum step of a blank, which is the same stack with a layer of HfO₂, less this stack's. The learned potential is poor for open 4f shells, so it melted Y in place of Eu, and only the DFT relaxation tells the two apart. There Eu is trivalent, with its 4f electrons held in the core, so their levels are left out of the gap. Our DFT code has no PAW file of Eu, Gd or Yb with 4f in the core, so VASP calculated these cells. The undoped ones are our DFT code's. The blank's layer has as many cations as this one. What HSE06 adds to the blank is taken from a blank with eight. No cell was tested for whether bonds still join the silica to the hafnia.", "check_against_measurements": "At this dose the method failed its check. With La, Al and Y, mean shifts from the blank were 0.165 V off, where predicting no shift gives 0.166, though the three came out in the measured order. From the stack with no layer, which wasn't the check's zero, they were 0.05 V off. The measured values were interpolated or scaled from other doses, and the other elements and quantities are unchecked at this one. No measured shift was compared for Eu.", "limits": "There is no silicon channel, gate metal or fixed charge, and the layer was put at the interface by hand. The potentials have no explicit long-range electrostatics. PET-MAD's energies favour large dipoles more than r²SCAN's do, so it probably exaggerates differences between layers. The slab's free faces can set its gap. The melt's height is fixed by an assumed volume for each oxide, which the added thickness mostly repeats.", "note": "This is one small glass. Its step scatters from glass to glass by 0.6 to 1.2 V, depending on the layer, so only the mean of many is a prediction. A state's shares are of its weight inside VASP's PAW spheres, and another division would give other shares.", "zero_of_the_shifts": "The blank only adds HfO₂ to HfO₂, which should shift nothing, yet its vacuum step lies 0.21 ± 0.05 V from that of the stack with no layer, for an unknown cause. So the zero of these shifts is unsure by about that much, and those from the blank were mostly more negative than the measured ones.", "threshold_shift_of_all_cells_V": {"mean": -0.26, "standard_error": 0.078, "cells": 127, "mean_from_the_stack_with_no_layer": -0.049}, "r2SCAN": {"vacuum_step_hafnia_less_silica_eV": 0.517, "slab_gap_eV": 3.556, "highest_filled_state_shares": {"Si": 0.0, "O": 0.92, "Hf": 0.06, "Eu": 0.02}, "lowest_empty_state_shares": {"Si": 0.36, "O": 0.56, "Hf": 0.01, "Eu": 0.07}, "threshold_shift_V": -1.448, "largest_force_left_eV_per_angstrom": 0.097, "dopants": {"Eu": {"effective_coordination_number": 5.15, "oxygen_bond_angstrom": 2.292, "share_of_its_oxygens_on_Si": 0.18, "share_of_its_oxygens_on_Hf": 0.82}}, "Si_O_Si_bridges": 47, "oxygens_on_one_Si": 2, "O_O_bonds": 0}, "structure_from_the_learned_potentials": {"cell_angstrom": [10.5, 10.5, 28.0], "elements": "Si O Si O O Si Si O Si O O O O Si O Si O O O O Si O Si O O Si Si Si O O O O Si O O Si O O O Si O O O Si O Si O O O O O O O Si Si O O O O O O O Si Si Si O Si O O Si O O O Hf O O O Hf Hf O Hf O O O O O O O O O O Hf O O O Hf O O O Hf O O O O O Hf O O O Hf O Hf O Hf Hf O Hf O O O O O Hf Hf O Hf Hf O O O Hf O Hf Hf O O Hf O O O Hf O Hf Hf O Eu O O O Eu Eu O Eu O", "tags": "0000110001101111111110100001111010101101010011010100110011100000000011001221112122121221222111111121221122212212212212111222111122122112212221111111111111", "positions_angstrom": [[4.75, 7.036, 8.698], [2.42, 5.132, 5.952], [0.911, 1.338, 6.217], [9.968, 1.146, 5.448], [8.39, 0.353, 12.316], [7.246, 5.493, 9.39], [4.015, 5.354, 6.329], [6.361, 6.863, 8.908], [9.177, 10.267, 5.881], [10.311, 7.882, 10.002], [5.14, 2.019, 11.501], [8.077, 5.046, 8.05], [1.294, 3.533, 13.054], [3.975, 1.042, 10.895], [6.494, 4.169, 10.128], [0.411, 8.019, 11.539], [2.482, 4.373, 10.727], [10.329, 6.629, 12.144], [4.416, 0.877, 9.333], [2.067, 8.933, 9.427], [1.573, 4.79, 9.432], [4.184, 5.686, 7.938], [3.088, 8.622, 10.652], [8.884, 2.545, 8.162], [4.571, 6.675, 5.541], [6.017, 2.934, 6.304], [1.333, 4.062, 6.545], [6.514, 2.698, 10.901], [2.066, 7.869, 11.748], [6.527, 2.4, 16.944], [3.741, 9.96, 11.323], [9.097, 10.41, 7.521], [10.284, 2.97, 12.809], [2.568, 8.235, 5.56], [2.708, 1.894, 11.431], [8.727, 3.839, 7.189], [0.02, 9.508, 11.983], [6.951, 1.501, 9.848], [7.56, 3.459, 6.1], [9.65, 5.433, 11.203], [10.188, 4.301, 6.552], [7.362, 2.731, 12.265], [1.618, 2.688, 5.711], [0.97, 7.788, 8.913], [1.744, 6.359, 9.013], [9.771, 0.367, 11.466], [4.386, 8.223, 7.637], [0.052, 1.736, 11.797], [6.209, 0.022, 7.556], [9.655, 0.479, 9.866], [0.701, 8.116, 7.378], [10.209, 9.089, 5.36], [0.036, 4.794, 9.983], [2.652, 3.408, 12.089], [6.171, 10.5, 5.926], [0.667, 1.459, 7.816], [8.272, 5.975, 10.556], [3.772, 3.966, 13.101], [4.169, 7.511, 10.154], [5.818, 1.536, 5.465], [7.659, 10.104, 5.35], [1.819, 3.884, 8.067], [4.148, 8.184, 6.015], [5.887, 1.155, 8.666], [1.2, 8.951, 6.074], [4.926, 4.071, 5.912], [9.696, 1.158, 8.406], [5.078, 9.391, 5.425], [9.458, 4.235, 12.239], [7.943, 1.585, 13.307], [1.77, 10.483, 6.086], [5.759, 2.565, 7.875], [4.096, 4.342, 18.668], [4.285, 2.505, 22.225], [0.285, 9.509, 20.637], [6.695, 4.176, 18.929], [1.297, 9.55, 16.948], [5.89, 6.109, 15.202], [6.951, 7.755, 21.122], [1.47, 5.937, 17.082], [4.288, 6.004, 22.224], [3.142, 0.756, 22.647], [9.367, 0.792, 18.828], [5.584, 7.754, 22.595], [4.049, 7.562, 18.436], [0.287, 6.007, 20.637], [5.536, 9.508, 20.638], [9.419, 4.255, 18.684], [0.332, 4.255, 22.592], [8.061, 2.505, 20.834], [8.063, 6.006, 20.832], [2.607, 4.232, 17.257], [6.634, 7.844, 18.934], [6.467, 9.757, 16.956], [3.987, 2.739, 16.76], [5.212, 6.0, 18.677], [6.666, 0.805, 19.016], [1.377, 0.795, 18.961], [8.392, 4.256, 22.645], [10.478, 6.022, 18.499], [5.533, 2.507, 20.638], [3.143, 7.756, 22.646], [9.404, 7.762, 18.725], [1.39, 7.804, 18.932], [0.282, 2.504, 20.634], [9.537, 2.504, 22.221], [3.141, 4.256, 22.65], [4.814, 7.328, 13.941], [5.583, 4.254, 22.594], [9.54, 9.504, 22.225], [7.044, 7.756, 15.361], [9.536, 6.004, 22.222], [0.335, 0.756, 22.594], [7.911, 4.203, 17.215], [1.7, 4.256, 21.121], [2.813, 9.506, 20.835], [5.157, 9.451, 18.453], [5.536, 6.005, 20.637], [8.994, 9.564, 17.007], [8.961, 6.015, 16.951], [1.45, 4.199, 18.996], [8.394, 0.757, 22.649], [4.287, 9.506, 22.224], [6.95, 0.756, 21.123], [6.431, 6.014, 17.143], [0.036, 9.556, 18.524], [7.915, 7.813, 17.252], [1.384, 2.664, 16.887], [2.81, 2.506, 20.836], [2.814, 6.004, 20.835], [5.24, 2.479, 18.488], [5.583, 0.757, 22.596], [1.7, 0.755, 21.12], [2.4, 7.881, 16.988], [4.168, 0.722, 18.493], [8.062, 9.506, 20.841], [1.702, 7.756, 21.12], [3.977, 9.223, 16.662], [8.393, 7.753, 22.648], [0.334, 7.757, 22.593], [6.949, 4.256, 21.12], [9.044, 2.49, 16.962], [7.936, 0.798, 17.415], [0.085, 2.488, 18.485], [6.864, 1.073, 14.373], [5.211, 2.657, 14.891], [6.823, 4.376, 15.115], [3.96, 5.4, 15.792], [4.134, 0.771, 14.904], [2.774, 0.778, 16.749], [5.416, 9.503, 14.958], [2.084, 7.619, 15.074], [2.972, 6.278, 13.862], [9.297, 2.305, 13.928]]}, "structure_after_r2SCAN": {"cell_angstrom": [10.5, 10.5, 28.0], "elements": "Si O Si O O Si Si O Si O O O O Si O Si O O O O Si O Si O O Si Si Si O O O O Si O O Si O O O Si O O O Si O Si O O O O O O O Si Si O O O O O O O Si Si Si O Si O O Si O O O Hf O O O Hf Hf O Hf O O O O O O O O O O Hf O O O Hf O O O Hf O O O O O Hf O O O Hf O Hf O Hf Hf O Hf O O O O O Hf Hf O Hf Hf O O O Hf O Hf Hf O O Hf O O O Hf O Hf Hf O Eu O O O Eu Eu O Eu O", "tags": "0000110001101111111110100001111010101101010011010100110011100000000011001221112122121221222111111121221122212212212212111222111122122112212221111111111111", "positions_angstrom": [[4.75, 7.036, 8.698], [2.42, 5.132, 5.952], [0.911, 1.338, 6.217], [9.968, 1.146, 5.448], [8.368, 0.438, 12.304], [7.232, 5.495, 9.386], [4.015, 5.354, 6.329], [6.361, 6.863, 8.908], [9.177, 10.267, 5.881], [10.286, 7.915, 9.973], [5.162, 1.986, 11.527], [8.077, 5.046, 8.05], [1.336, 3.573, 12.998], [3.97, 1.053, 10.892], [6.474, 4.172, 10.104], [0.35, 8.077, 11.52], [2.415, 4.448, 10.669], [10.329, 6.654, 12.115], [4.43, 0.865, 9.338], [2.08, 8.943, 9.381], [1.51, 4.812, 9.39], [4.184, 5.686, 7.938], [3.08, 8.632, 10.631], [8.884, 2.545, 8.162], [4.571, 6.675, 5.541], [6.017, 2.934, 6.304], [1.333, 4.062, 6.545], [6.513, 2.712, 10.896], [1.993, 7.897, 11.642], [6.056, 2.746, 16.48], [3.715, 9.974, 11.328], [9.097, 10.41, 7.521], [10.322, 3.004, 12.781], [2.568, 8.235, 5.56], [2.707, 1.969, 11.283], [8.727, 3.839, 7.189], [-0.024, 9.556, 11.966], [6.95, 1.514, 9.841], [7.56, 3.459, 6.1], [9.625, 5.462, 11.188], [10.188, 4.301, 6.552], [7.371, 2.794, 12.244], [1.618, 2.688, 5.711], [0.97, 7.788, 8.913], [1.72, 6.362, 8.965], [9.746, 0.421, 11.463], [4.386, 8.223, 7.637], [0.071, 1.779, 11.748], [6.209, 0.022, 7.556], [9.632, 0.499, 9.862], [0.701, 8.116, 7.378], [10.209, 9.089, 5.36], [-0.031, 4.83, 9.928], [2.651, 3.464, 11.972], [6.171, 10.5, 5.926], [0.667, 1.459, 7.816], [8.235, 5.988, 10.566], [3.806, 4.095, 12.86], [4.158, 7.521, 10.134], [5.818, 1.536, 5.465], [7.659, 10.104, 5.35], [1.819, 3.884, 8.067], [4.148, 8.184, 6.015], [5.887, 1.155, 8.666], [1.2, 8.951, 6.074], [4.926, 4.071, 5.912], [9.696, 1.158, 8.406], [5.078, 9.391, 5.425], [9.491, 4.268, 12.228], [7.956, 1.67, 13.314], [1.77, 10.483, 6.086], [5.759, 2.565, 7.875], [3.596, 4.622, 18.164], [3.752, 2.819, 21.626], [-0.248, 9.823, 20.037], [6.174, 4.526, 18.37], [0.783, 9.812, 16.403], [5.526, 6.332, 14.652], [6.418, 8.069, 20.523], [1.021, 6.227, 16.452], [3.755, 6.318, 21.624], [2.609, 1.07, 22.047], [8.852, 1.086, 18.191], [5.051, 8.068, 21.995], [3.56, 7.861, 17.896], [-0.246, 6.321, 20.037], [5.002, 9.822, 20.039], [8.931, 4.578, 18.143], [-0.201, 4.569, 21.992], [7.528, 2.819, 20.234], [7.53, 6.319, 20.232], [2.134, 4.526, 16.758], [6.129, 8.132, 18.368], [5.98, 9.944, 16.408], [3.513, 3.055, 16.187], [4.722, 6.283, 18.072], [6.152, 1.067, 18.41], [0.854, 1.115, 18.357], [7.858, 4.569, 22.045], [10.002, 6.33, 17.908], [5.0, 2.82, 20.038], [2.61, 8.07, 22.046], [8.903, 8.066, 18.144], [0.878, 8.071, 18.348], [-0.251, 2.818, 20.034], [9.004, 2.818, 21.622], [2.608, 4.57, 22.05], [4.369, 7.426, 13.382], [5.05, 4.568, 21.994], [9.007, 9.818, 21.625], [6.633, 7.976, 14.756], [9.003, 6.318, 21.622], [-0.198, 1.07, 21.994], [7.453, 4.532, 16.714], [1.167, 4.569, 20.521], [2.28, 9.82, 20.235], [4.676, 9.751, 17.912], [5.003, 6.319, 20.038], [8.504, 9.85, 16.412], [8.532, 6.319, 16.387], [0.935, 4.537, 18.415], [7.861, 1.071, 22.049], [3.754, 9.82, 21.624], [6.417, 1.069, 20.524], [6.026, 6.336, 16.592], [-0.5, 9.869, 17.938], [7.435, 8.11, 16.702], [0.875, 3.013, 16.322], [2.278, 2.82, 20.236], [2.281, 6.318, 20.235], [4.719, 2.778, 17.953], [5.05, 1.071, 21.996], [1.167, 1.069, 20.52], [1.926, 8.182, 16.494], [3.673, 1.026, 17.904], [7.529, 9.82, 20.241], [1.169, 8.069, 20.521], [3.468, 9.53, 16.144], [7.86, 8.066, 22.049], [-0.199, 8.071, 21.993], [6.416, 4.569, 20.521], [8.538, 2.813, 16.428], [7.414, 1.081, 16.776], [-0.443, 2.789, 17.905], [6.89, 1.233, 14.411], [4.995, 2.82, 14.447], [6.537, 4.656, 14.632], [3.588, 5.784, 15.485], [3.774, 1.005, 14.246], [2.246, 1.082, 16.158], [4.86, 9.595, 14.409], [1.725, 8.043, 14.532], [2.465, 6.383, 13.587], [9.352, 2.328, 13.886]]}, "run_times": ["melt and quench of 2 cells with the learned potential PET-MAD, 64 runs (154 atoms): 1,886 to 5,614 s each on 4 vCPUs (AMD EPYC, Intel Xeon).", "r²SCAN relaxation in VASP, 127 runs (154 atoms): 874 to 3,984 s each on 16 vCPUs (AMD EPYC, Intel Xeon).", "HSE06 single point in VASP, 4 runs (154 atoms): 1,485 to 1,872 s each on 16 vCPUs (AMD EPYC, Intel Xeon)."]}